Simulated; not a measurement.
{"material": "amorphous Ti₀.₉Zn₀.₁O₁.₉ on GaN", "family": "amorphous insulators on GaN and silicon carbide", "design": {"channel": "GaN", "host": "Ti", "guest": "Zn", "share": 0.1, "nitrogen": 0}, "what": "band alignment of amorphous Ti₀.₉Zn₀.₁O₁.₉ on GaN(0001)", "method": "The line-up is the mean of 10 stacks in r²SCAN, and the insulator's edges are the median of 6 vibrating cells in dielectric-dependent PBE0. All were quenched with the learned potential PET-MAD. The channel's edges are HSE06's, with spin–orbit coupling. The code is our DFT code, but for the channel's lattice and spin–orbit shift and the permittivity, which are VASP's. The interfaces are abrupt, with no interlayer. A stack has a gap if r²SCAN gives it over 0.3 eV at its one k-point. The others are averaged in, and the barriers are unsound if they are the majority. VASP is version 6.6.1, in our patched build r9 for the channel, and our patched build r10 for the permittivity. Stacks and cells of the glass are tested by their structures, with limits of our own, and those that fail are left out of the means. A stack fails if no chain of bonds leads through its insulator, if it holds a molecule of N₂, or if it partly crystallised. A cell of the glass fails for either of the last two reasons, and also counts as partly crystallised if neighbouring cations' bond-order vectors q₆ overlap by over 0.5 on average. One with a bond between two anions is also run in r²SCAN on 2×2×2 k-points, and fails unless it has a gap of at least 0.5 eV there. Any that fail several tests are counted under only one. The method's own check against measurements was made without these tests. In 1 of the 6 cells of the glass that count, the conduction edge passes over a different number of empty levels in the snapshot than at rest, so its shift with the vibrations is partly a change of level. PET-MAD gives forces in two ways, as the gradient of its energy and by a quicker direct prediction, which needn't agree with it. The glass alone was quenched with the gradient. The stacks, and the glasses in the method's own check against measurements, were quenched with the direct forces. On average, the middles of the stacks' films are 90% as dense as the glass. The optical permittivity is from r²SCAN in VASP.", "check_against_measurements": {"summary": "Barriers for holes were compared with 18 photoemission values from three groups, mostly of simple oxides on GaN. A change of insulator within one group's values was 0.63 eV off, against 1.03 eV for predicting no change, but among the metal oxides alone it was hardly better than predicting no change. Barriers for electrons failed the same check (1.6 eV off, no better than no change), and oxynitrides, the interface's own dipole and the other properties are unchecked.", "properties": {"barrier for holes": {"bar": "missed, with an error in a change of 0.63 eV, where 0.5 was allowed and predicting no change gives 1.03", "least_change_taken_as_resolved": "0.65 eV"}}, "failed": {"barrier for electrons": "an error in a change of 1.63 eV, against a bar of 0.50 and 1.60 for predicting no change"}}, "known_limit": "Against 12 measured cases on GaN and SiC, ten of this method's conduction edges were within about 0.8 eV, as often high as low. MgO's was about 3 eV too low, and that of an oxide of Al and Ti 1.5 eV too high. So a change in the barrier for electrons between insulators was no better than predicting none.", "caveats": ["By our own rule, a cell is partly crystallised if its cations' strongest Bragg peak is over half a perfect crystal's. Glassy ones have 0.15 to 0.4 of it, and some lie between.", "The hybrid's gaps of these glasses can miss those of real films by about 2 eV either way. Silica's is 9.9 eV against a measured 8.9 (Afanas'ev and Stesmans, 2000), and MgO's barriers on GaN are 2.3 eV for holes and 0.1 for electrons, against a measured 1.2 and 2.8 (Supardan and colleagues, 2019)."], "against_photoemission": "This very pair wasn't compared. In the check's TiO₂ on GaN, the insulator's conduction edge over the channel's valence edge is 0.53 eV above one group's measured value, and the barrier for holes is 0.34 eV above one group's measured value. This design may miss by another amount.", "percent_of_stacks_with_a_gap": 100.0, "channel_gap_ev": 3.154, "values": {"electron_barrier_ev": 0.723, "hole_barrier_ev": 0.93, "insulator_gap_ev": 4.808, "density_g_cm3": 3.415, "optical_permittivity": 4.506}, "standard_errors_of_sampling": {"electron_barrier_ev": 0.074, "hole_barrier_ev": 0.047, "insulator_gap_ev": 0.066, "density_g_cm3": 0.053, "optical_permittivity": 0.076}, "tests_of_the_structures": {"stacks": {"calculated": 10, "passed": 10}, "cells_of_the_glass": {"calculated": 6, "passed": 6}}, "definitions": "The barrier for holes is the channel's valence edge less the insulator's, and that for electrons is the insulator's conduction edge less the channel's. By our own rule, the glass's valence edge passes over one filled level for every 20 anions, which in oxides usually puts it 0.2 to 0.7 eV under the highest, and with nitrogen can put it further. Its conduction edge passes over up to as many empty levels that are spread over fewer than ten atoms.", "run_times": ["r²SCAN and HSE06 on the channel's crystal in our DFT code (4 atoms): 11 s on 16 vCPUs (Intel Xeon).", "melt and quench of the insulator on the channel with PET-MAD, 10 runs (290 atoms): 665 to 1,755 s each on 16 vCPUs (AMD EPYC, Intel Xeon).", "r²SCAN relaxation of the stack in our DFT code, 10 runs (380 atoms): 448 to 1,219 s each on 16 vCPUs (AMD EPYC, Intel Xeon).", "melt, quench and vibrations of the glass with PET-MAD, on its energy's gradient, 6 runs (107 atoms): 3,461 to 3,886 s each on 4 vCPUs (AMD EPYC).", "r²SCAN relaxation of the glass in our DFT code, 6 runs (107 atoms): 216 to 431 s each on 16 vCPUs (AMD EPYC).", "levels of the glass in our DFT code, once with HSE06 and twice with dielectric-dependent PBE0, 6 runs (107 atoms): 321 to 784 s each on 16 vCPUs (AMD EPYC, Intel Xeon)."]}